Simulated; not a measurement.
{"formula": "InGaP2", "space_group": "I-42d", "property": "point defect", "of": {"defect": "O on P's site"}, "method": {"name": "HSE06 supercell at one k-point, with the atoms held where r²SCAN left them after a search in PBEsol, and corrected for its size", "program": "VASP 6.6.1, with our DFT code for the band gap and the permittivities, and pydefect 0.10.1 for the correction", "known_error": "Twenty donors' levels were 0.13 eV from measured ones on average, but the eight deeper than 0.1 eV were 0.3 off and the worst 1.2."}, "notes": ["Charges from +1 to −3 were calculated, in a supercell of 48 atoms whose images lie 10.6 Å apart. There, at one mean-value k-point, away from Γ, VASP relaxed 18 defect structures with PBEsol, and then, with r²SCAN, the best at each charge that the defect held. A relaxation stops, often at its first step in the second functional, once it is predicted to gain under 4 meV more in the first or 8 meV in the second, and that gain is counted. One that runs out of steps may have up to 50 meV left. The size correction (after Kumagai and Oba) uses a static permittivity of 12.1 to 12.2 by axis.", "Only the nearest neighbours are listed, so longer bonds may be left out.", "The remaining notes are on the crystal's structure and ground state.", "The gap in r²SCAN is typically 20 to 30% too narrow, by our tests."], "caution": "The crystal's structure or ground state is in some doubt; see the notes after the results.", "structure": {"cell": {"a": 5.69, "c": 11.279}, "sites": [["In", "4a", 0, 0, 0], ["Ga", "4b", 0, 0, 0.5], ["P", "8d", 0.2771, 0.25, 0.125]], "relaxed_in": "r²SCAN", "starting_structure": "a calculated one from the Alexandria database"}, "values": {"host_band_gap_eV": 1.97, "stable_charges": [1, -1], "further_charges_may_be_stable": true, "transition_levels": [{"charges": "+1/-1", "above_valence_band_eV": 1.2, "below_conduction_band_eV": 0.77}]}, "ground_state": {"method": "r²SCAN", "program": "our DFT code", "energy_above_hull_meV_per_atom": 12, "magnetic_order": "none"}, "notes_on_the_results": {"notes": ["VASP then ran HSE06 on three of the defect's structures and on the perfect cell, with the atoms held. Those are the states that were stable in r²SCAN or might become so, and the hybrid hasn't tested any other charge. The valence-band top is the perfect cell's highest level, moved by r²SCAN's step from its k-point to the true top, and the gap of 2.0 eV is HSE06's by our DFT code.", "As the Fermi level rises through the gap, the defect's charge goes from +1 to −1. (+1/−1) lies 1.20 eV above the valence-band top and 0.77 eV below the conduction-band bottom. It takes more than one electron at once, but there the charge 0 lies 0.00 eV higher, so near that a negative U isn't shown.", "Counting from the valence-band top, the study from r²SCAN's energies, in the same gap, has (+1/−1) at 1.13 eV.", "At a charge of +1, it has 2 Ga at 2.11 Å and 2 In at 2.42 Å, where P had 2 Ga at 2.37 Å and 2 In at 2.55 Å. At a charge of −1, it has 2 Ga at 1.94 Å and 2 In at 2.47 to 2.65 Å, where P had 2 Ga at 2.37 Å and 2 In at 2.55 Å, and lies 0.6 Å off the site.", "The remaining notes are on the crystal's structure and ground state.", "Learned potentials relaxed some other structures of this formula and put them higher, and DFT didn't calculate them, so one may still be lower."]}, "run_times": {"this_property": ["Our DFT code, r²SCAN single point (8 atoms, 75 k-points): 7 s on 4 vCPUs (AMD EPYC).", "Our DFT code, HSE06 single point with band energies (8 atoms, 75 k-points, bands at 3 k-points): 41 s on 16 vCPUs (Intel Xeon).", "Our DFT code, r²SCAN single point with band energies (8 atoms, 5×5×5 k-mesh, bands at 4 k-points): 5 s on 4 vCPUs (AMD EPYC).", "Our DFT code, r²SCAN DFPT Γ-point phonons, permittivity and Born charges with their ground state (8 atoms, 75 k-points, 8×8×8 k-mesh for the density and further k-points of its own for the field's response): 34 s on 16 vCPUs (AMD EPYC).", "pydefect, finite-size charge corrections, 21 runs: 2 s each on 4 vCPUs, summing to 42 s.", "Its runs, timed or not, include those on the perfect crystal, and the semilocal search for the defect's structures."]}}